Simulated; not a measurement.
{"formula": "CuCoO3", "space_group": "R-3", "property": "electronic permittivity and Born charges", "method": {"name": "HSE06 perturbation theory, with the ions held, on the structure from r²SCAN+U (U = 2.3 eV on Co), in its magnetic order", "program": "dft", "known_error": "In our tests of HSE06 on 15 magnetic insulators, beside four in which it gave no value or didn't finish, the electronic permittivity was typically 6% from the measured one, and no crystal's mean error was much over 10%, except in two compounds of Eu, whose values were 20 and 51% too high."}, "notes": ["The indices and the reflectance, at normal incidence, hold well below the gap and above the vibrations, and the polarisability is by Clausius and Mossotti's relation. A single permittivity is a mean over directions, and the single index and the reflectance follow from the mean electronic permittivity. The principal indices are listed lowest first, and the birefringence is their spread.", "Tensors have x along a and y in the plane of a and b, and a Born tensor is that of the atom at its site's listed position, with a row for each direction of the field.", "The structure's stability wasn't tested in HSE06.", "The remaining notes are on the crystal's structure and ground state.", "r²SCAN binds monovalent Cu in oxides too weakly against divalent Cu and the metal, by about 0.1 eV for each Cu atom in our test against measurement. So it makes Cu₂O unstable against CuO and Cu, though the real one is stable.", "r²SCAN+U can choose the wrong magnetic order, or give one to a crystal that really has none."], "caution": "Some of these results are doubtful; see the notes after them.", "values": {"electronic_permittivity": 11.2, "refractive_index": 3.35, "principal_refractive_indices": [3.334, 3.334, 3.375], "birefringence": 0.041, "reflectance_below_the_gap": 0.292, "electronic_polarisability_Å3_per_formula_unit": 8.28, "electronic_permittivity_tensor": [[11.1, 0, 0], [0, 11.1, 0], [0, 0, 11.4]], "born_charges_e": [{"site": "Cu", "mean": 2.92, "tensor": [[2.93, 0.21, 0], [-0.21, 2.93, 0], [0, 0, 2.9]]}, {"site": "Co", "mean": 1.98, "tensor": [[1.73, -0.98, 0], [0.98, 1.73, 0], [0, 0, 2.5]]}, {"site": "O", "mean": -1.63, "tensor": [[-1.1, 0.58, -0.75], [0.07, -2.0, -0.5], [-0.91, -0.41, -1.8]]}]}, "structure": {"cell": {"a": 4.849, "c": 13.228}, "sites": [["Cu", "6c", 0, 0, 0.1468], ["Co", "6c", 0, 0, 0.3441], ["O", "18f", 0.0096, 0.3091, 0.253]], "relaxed_in": "r²SCAN+U (U = 2.3 eV on Co)", "starting_structure": "a calculated one from the Open Quantum Materials Database"}, "ground_state": {"method": "r²SCAN+U", "program": "dft", "energy_above_hull_meV_per_atom": 40, "magnetic_order": "antiferromagnetic"}, "notes_on_the_results": {"notes": ["Where the gap without exact exchange is narrow or closed, as it is here, HSE06's electronic permittivity can be far off.", "The remaining notes are on the crystal's structure and ground state.", "One compound that might be among its lowest competing phases, Cu₅Co₁₉O₃₂ (structure by analogy, space group R3m, with 56 atoms in its primitive cell), went uncalculated, so the energy above the hull may be too low.", "The crystal has moments on Cu, which has no U, and in our tests on such compounds the gap in r²SCAN+U was typically a third of HSE06's."]}, "run_times": {"this_property": ["HSE06 single point (10 atoms, 98 k-points, spin-polarised): 36 s on 16 vCPUs (Intel Xeon).", "HSE06 DFPT permittivity and Born charges with their ground state (10 atoms, 98 k-points, further k-points of its own for the field's response, spin-polarised): 4.6 min on 16 vCPUs (Intel Xeon).", "Together these used 83 vCPU-minutes."]}}